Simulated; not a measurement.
{"formula": "Sc5CrRu6", "space_group": "Immm", "property": "electric field gradients and quadrupole couplings", "method": {"name": "r²SCAN", "program": "dft", "known_error": "In our tests on 74 crystals, none a known magnet or with a U, 83 quadrupole couplings lay typically 10% from the measured ones, but small ones can be far off, and in four salts with nearly degenerate d orbitals Fe's Mössbauer splittings were mostly 1.6 to 3 times too large."}, "notes": ["The gradients are for atoms at rest. Vzz is the tensor's principal value of largest size. A coupling is the size of eQVzz/h, for the isotope's tabulated quadrupole moment Q (Stone, IAEA, INDC(NDS)-0833, 2021). A site's number counts its element's sites in the structure's order.", "The gradients are those of the magnetic state, whose order, uneven filling of the orbitals or slight distortion can give a site a gradient or an asymmetry that the structure's symmetry forbids. Where it makes a site's atoms differ, the largest is given. An NQR line leaves out the hyperfine field of that order, which would split it.", "The remaining notes are on the crystal's structure and ground state.", "r²SCAN puts the magnetic metals Cr, Fe and Co too low in energy beside many of their compounds, so one that has been made can seem unstable, most of all where that element is among its competing phases.", "r²SCAN can give a metal moments that are too large, or that the real one lacks, and can choose the wrong order."], "caution": "Some of these results are doubtful; see the notes after them.", "structure": {"cell": {"a": 4.46, "b": 6.316, "c": 13.368}, "sites": [["Sc", "2a", 0, 0, 0], ["Sc", "4i", 0, 0, 0.3351], ["Sc", "4j", 0.5, 0, 0.1667], ["Cr", "2d", 0.5, 0, 0.5], ["Ru", "4h", 0, 0.2384, 0.5], ["Ru", "8l", 0, 0.2562, 0.1609]], "relaxed_in": "r²SCAN", "starting_structure": "a calculated one from the Alexandria database"}, "values": {"sites": {"Sc1": {"Vzz_1e21_V_per_m2": -0.39, "asymmetry": 0.4, "Vzz_axis": "along b", "isotope": "45Sc", "quadrupole_coupling_size_MHz": 2.08, "highest_NQR_line_MHz": 0.438}, "Sc2": {"Vzz_1e21_V_per_m2": -0.2, "asymmetry": 0.73, "Vzz_axis": "along a", "isotope": "45Sc", "quadrupole_coupling_size_MHz": 1.07, "highest_NQR_line_MHz": 0.216}, "Sc3": {"Vzz_1e21_V_per_m2": 0.04, "asymmetry": 0.75, "Vzz_axis": "along b", "isotope": "45Sc", "quadrupole_coupling_size_MHz": 0.227, "highest_NQR_line_MHz": 0.046}, "Cr": {"Vzz_1e21_V_per_m2": 1.12, "asymmetry": 0.21, "isotope": "53Cr", "quadrupole_coupling_size_MHz": 4.05, "highest_NQR_line_MHz": 2.04}, "Ru1": {"Vzz_1e21_V_per_m2": -2.66, "asymmetry": 0.13, "isotope": "101Ru", "quadrupole_coupling_size_MHz": 29.6, "highest_NQR_line_MHz": 8.85}, "Ru2": {"Vzz_1e21_V_per_m2": -1.72, "asymmetry": 0.34, "isotope": "101Ru", "quadrupole_coupling_size_MHz": 19.1, "highest_NQR_line_MHz": 5.6}}}, "ground_state": {"method": "r²SCAN", "program": "dft", "energy_above_hull_meV_per_atom": 26, "magnetic_order": "ferromagnetic"}, "notes_on_the_results": {"notes": ["At Sc1, a coarser mesh of k-points changes the gradient by 12%.", "At Sc2, a coarser mesh of k-points changes the gradient by 10%.", "At Sc3, a coarser mesh of k-points changes the gradient by 50%.", "At Cr, Ru1 and Ru2, a coarser mesh of k-points may change the gradient by up to a quarter, or by 0.04 × 10²¹ V/m² where it is small."]}, "run_times": {"this_property": ["r²SCAN single point with electric field gradients, 2 runs (12 atoms, spin-polarised): 32 s (480 k-points) and 89 s (960 k-points) on 16 vCPUs (AMD EPYC)."]}}